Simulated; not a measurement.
{"formula": "C4H10Cl2N10Zn", "space_group": "C2/c", "property": "spin–orbit splittings at the band edges", "method": {"name": "r²SCAN with spin–orbit coupling", "program": "dft", "known_error": "In our tests on 11 semiconductors with no atom heavier than tellurium, r²SCAN's split-off energies were typically 5% under the measured ones (in Carrier and Wei, arXiv:cond-mat/0403409), while its gaps are usually too narrow, and its spin splittings have had only one test against measurement (Sakano et al., arXiv:1205.3005)."}, "notes": ["The bands, and so the gap, were made self-consistent with spin–orbit coupling, with no atom moved.", "The crystal has an inversion, which with time reversal keeps every level twofold, so no band's spins are split.", "Coordinates of k are in the reciprocal axes of the conventional cell.", "The remaining notes are on the crystal's structure and ground state.", "In a crystal of molecules, the gap in r²SCAN+rVV10 was typically 35 to 45% narrower than by G₀W₀ in our tests."], "structure": {"cell": {"a": 13.178, "b": 9.514, "c": 10.856, "beta": 122.89}, "sites": [["Zn", "4e", 0, 0.1032, 0.25], ["C", "8f", 0.0289, 0.3517, 0.965], ["C", "8f", 0.1211, 0.2328, 0.5538], ["N", "8f", 0.0237, 0.2163, 0.4186], ["N", "8f", 0.071, 0.2918, 0.0912], ["N", "8f", 0.0901, 0.3196, 0.6287], ["N", "8f", 0.1644, 0.3703, 0.7713], ["N", "8f", 0.2308, 0.1798, 0.611], ["H", "8f", 0.0785, 0.4164, 0.9337], ["H", "8f", 0.1974, 0.2854, 0.8396], ["H", "8f", 0.2055, 0.313, 0.2783], ["H", "8f", 0.2348, 0.4217, 0.777], ["H", "8f", 0.2415, 0.108, 0.5501], ["Cl", "8f", 0.1683, 0.0328, 0.8475]], "relaxed_in": "r²SCAN+rVV10", "starting_structure": "a measured one from the Crystallography Open Database"}, "values": {"r²SCAN_gap_without_the_coupling_eV": 4.7, "r²SCAN_gap_with_the_coupling_eV": 4.7, "valence_top_at": "zone-boundary point k = (1, 0, 0)", "conduction_bottom_at": "zone-boundary point k = (0.5, 0.5, 0)", "valence_spin_splitting_meV": 0, "valence_spin_splitting_coefficient_α_eV_Å": 0, "conduction_spin_splitting_meV": 0, "conduction_spin_splitting_coefficient_α_eV_Å": 0}, "ground_state": {"method": "r²SCAN+rVV10", "program": "dft", "energy_above_hull_meV_per_atom": 203, "magnetic_order": "none"}, "notes_on_the_results": {"notes": ["Without the coupling, neither edge is a threefold level that lies clear of the other bands, so no split-off energy is given."]}, "run_times": {"this_property": ["r²SCAN single point, 2 runs (54 atoms): 5 s (18 k-points) and 13 s (64 k-points) on 16 vCPUs (AMD EPYC).", "r²SCAN single point with band energies, 2 runs (54 atoms, 18 k-points): 10 s (bands at 43 k-points) and 18 s (bands at 60 k-points) on 16 vCPUs (AMD EPYC).", "r²SCAN+SOC single point with band energies (54 atoms, 18 k-points, with a search for the band edges over many further k-points): 19 s on 16 vCPUs (AMD EPYC).", "Together these used 17 vCPU-minutes."]}}